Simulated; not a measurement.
{"material": "amorphous SiO₂/largely crystalline HfO₂ with an oxide layer of 50% Ac and 50% Ce, at 3.6×10¹⁴ cations/cm²", "family": "thinner and thicker dipole layers between amorphous silica and largely crystalline hafnia", "design": {"dopant": "Ce", "codopant": "Ac", "share": 50, "cations": 4}, "added_cations_1e14_per_cm2": {"Ac": 1.81, "Ce": 1.81}, "method": "Learned potentials made this structure. NEP89 quenched the two films, and PET-MAD relaxed them, and then, with every mass set to 25 u, melted the middle of the stack at 5000 K, held it at 3200 K for 4.5 ps, cooled it to 1400 K in 9 ps and then to 100 K, and relaxed it. r²SCAN at 500 eV (PAW, Γ point, dipole correction) then relaxed it for up to 12 steps, towards 0.12 eV/Å. Atoms tagged 0 stayed where the potentials put them, and those tagged 2 moved as one body. The undoped stacks' and crystalline oxides' values were calculated beforehand in the DFT code, with the same PAW files. A threshold shift is the vacuum step of a blank, which is the same stack with a layer of HfO₂, less this stack's. The blank's layer has as many cations as this one. What HSE06 adds to the blank is taken from a blank with eight. No cell was tested for whether bonds still join the silica to the hafnia.", "check_against_measurements": "At this dose the method failed its check. With La, Al and Y, mean shifts from the blank were 0.165 V off, where predicting no shift gives 0.166, though the three came out in the measured order. From the stack with no layer, which wasn't the check's zero, they were 0.05 V off. The measured values were interpolated or scaled from other doses, and the other elements and quantities are unchecked at this one. No measured shift was compared for Ac. No measured shift was compared for Ce.", "limits": "There is no silicon channel, gate metal or fixed charge, and the layer was put at the interface by hand. The potentials have no explicit long-range electrostatics. PET-MAD's energies favour large dipoles more than r²SCAN's do, so it probably exaggerates differences between layers. The slab's free faces can set its gap. The melt's height is fixed by an assumed volume for each oxide, which the added thickness mostly repeats.", "note": "This is one small glass. Its step scatters from glass to glass by 0.6 to 1.2 V, depending on the layer, so only the mean of many is a prediction. A state's shares are as the DFT code divides it among the atoms, and another division would give other shares.", "zero_of_the_shifts": "The blank only adds HfO₂ to HfO₂, which should shift nothing, yet its vacuum step lies 0.21 ± 0.05 V from that of the stack with no layer, for an unknown cause. So the zero of these shifts is unsure by about that much, and those from the blank were mostly more negative than the measured ones.", "threshold_shift_of_all_cells_V": {"mean": -0.385, "standard_error": 0.079, "cells": 124, "mean_from_the_stack_with_no_layer": -0.179}, "r2SCAN": {"vacuum_step_hafnia_less_silica_eV": -1.489, "slab_gap_eV": 1.732, "highest_filled_state_shares": {"O": 0.95, "Si": 0.02, "Hf": 0.02, "Ce": 0.01, "Ac": 0.0}, "lowest_empty_state_shares": {"O": 0.03, "Si": 0.0, "Hf": 0.0, "Ce": 0.96, "Ac": 0.0}, "threshold_shift_V": -0.758, "largest_force_left_eV_per_angstrom": 0.09, "dopants": {"Ac": {"effective_coordination_number": 4.91, "oxygen_bond_angstrom": 2.534, "share_of_its_oxygens_on_Si": 0.58, "share_of_its_oxygens_on_Hf": 0.5}, "Ce": {"effective_coordination_number": 3.74, "oxygen_bond_angstrom": 2.122, "share_of_its_oxygens_on_Si": 0.75, "share_of_its_oxygens_on_Hf": 0.12}}, "Si_O_Si_bridges": 41, "oxygens_on_one_Si": 14, "O_O_bonds": 0}, "structure_from_the_learned_potentials": {"cell_angstrom": [10.5, 10.5, 28.0], "elements": "O O O O Si Si O Si Si Si Si O O Si O O O O Si O O O Si O O O Si Si O Si Si Si Si O O O O Si O O O Si O Si O O O O Si O O O O O O Si Si O Si O O O O O Si O O O O Si O O Hf O O O O O O O O O O O O O O Hf O Hf O Hf O O Hf O O O O O Hf Hf O Hf O O O O O Hf O Hf Hf Hf O Hf O Hf O Hf O O O O O O Hf Hf Hf O Hf O O O Hf Hf Hf O O O O Hf Hf O O O O O Ce O Ac O Ce Ac O", "tags": "11100110101111110100100100100100010101110111101110000011010011101010010111211112112221122211221212112121222222211222121212121112221211212112111211111111111", "positions_angstrom": [[1.919, 4.341, 13.829], [9.801, 8.367, 11.916], [0.524, 6.581, 10.219], [1.158, 9.436, 7.217], [10.282, 9.322, 8.023], [7.158, 6.256, 12.049], [2.506, 9.825, 15.368], [3.871, 9.848, 6.531], [1.648, 5.324, 12.596], [7.702, 5.45, 6.483], [3.614, 0.331, 9.414], [3.648, 7.324, 10.32], [1.772, 4.543, 11.162], [10.0, 6.85, 11.486], [4.159, 8.703, 12.692], [9.245, 3.343, 12.648], [6.388, 6.367, 6.284], [0.14, 5.945, 12.71], [8.786, 3.986, 8.876], [4.925, 8.612, 6.361], [10.32, 4.311, 9.24], [4.45, 1.598, 8.853], [5.206, 7.167, 7.044], [6.86, 2.2, 12.199], [5.641, 7.363, 8.609], [8.546, 9.056, 5.443], [3.075, 7.874, 11.727], [4.771, 2.083, 7.34], [7.656, 3.997, 5.748], [1.111, 5.105, 9.774], [1.164, 9.407, 5.605], [3.706, 4.853, 7.94], [9.131, 0.048, 5.846], [4.711, 5.03, 9.218], [3.899, 6.18, 7.004], [8.001, 3.582, 10.241], [9.299, 10.493, 7.476], [7.856, 3.454, 11.865], [5.784, 0.117, 13.245], [4.88, 6.087, 14.824], [9.624, 7.906, 7.563], [1.036, 10.122, 10.658], [9.954, 8.147, 14.731], [6.834, 1.374, 13.611], [1.931, 8.968, 11.434], [0.422, 7.996, 5.197], [2.094, 0.604, 9.892], [7.028, 7.388, 13.177], [4.982, 6.528, 9.812], [3.931, 3.467, 7.108], [6.352, 2.299, 7.207], [4.395, 0.877, 6.296], [0.125, 0.099, 5.14], [2.744, 9.601, 5.347], [8.665, 4.016, 17.069], [2.301, 0.732, 14.61], [9.46, 7.758, 5.927], [0.161, 0.424, 11.71], [7.792, 2.586, 6.554], [8.871, 6.288, 5.707], [5.916, 6.484, 11.072], [7.016, 4.713, 12.55], [8.521, 6.282, 11.164], [8.246, 1.367, 5.564], [4.385, 10.338, 12.451], [8.867, 2.793, 7.765], [2.624, 2.152, 15.409], [2.251, 5.004, 8.638], [7.91, 5.144, 8.088], [8.662, 7.775, 15.555], [3.472, 9.816, 8.119], [0.067, 9.426, 9.573], [2.112, 2.402, 17.52], [0.607, 5.907, 18.976], [1.58, 9.467, 22.857], [0.731, 0.985, 14.249], [6.108, 4.157, 17.041], [6.138, 0.671, 17.195], [5.826, 5.905, 18.91], [6.822, 5.968, 22.86], [5.868, 9.414, 18.975], [0.58, 2.498, 18.95], [1.894, 7.716, 21.041], [9.638, 9.471, 22.808], [9.634, 5.976, 22.815], [0.997, 7.66, 17.216], [3.387, 0.731, 17.432], [5.675, 0.719, 22.429], [4.425, 4.226, 20.847], [8.267, 5.972, 21.338], [6.212, 7.673, 17.16], [4.738, 7.689, 18.712], [4.425, 0.719, 20.842], [7.15, 4.221, 21.044], [7.304, 5.806, 17.417], [7.149, 0.72, 21.044], [3.468, 7.634, 17.145], [4.381, 5.979, 22.805], [8.561, 5.921, 19.04], [3.441, 4.262, 17.11], [5.679, 4.22, 22.432], [4.773, 0.66, 18.787], [7.149, 7.72, 21.047], [4.719, 4.198, 18.734], [1.898, 0.719, 21.04], [9.677, 0.72, 20.854], [9.636, 2.47, 22.809], [6.824, 9.47, 22.86], [1.895, 4.222, 21.035], [3.013, 9.468, 21.324], [4.382, 9.471, 22.797], [9.993, 0.722, 18.713], [2.138, 9.468, 17.388], [0.432, 0.718, 22.435], [9.676, 4.222, 20.855], [5.674, 7.72, 22.433], [0.625, 9.486, 18.918], [0.433, 4.219, 22.436], [7.925, 6.328, 15.505], [0.43, 7.717, 22.439], [3.33, 9.373, 19.15], [1.579, 5.965, 22.858], [8.58, 9.486, 19.183], [1.579, 2.472, 22.851], [6.329, 2.305, 14.837], [3.299, 2.578, 19.186], [7.286, 2.391, 17.481], [3.015, 5.97, 21.327], [8.265, 9.47, 21.336], [4.382, 2.471, 22.796], [9.952, 4.179, 18.68], [6.823, 2.47, 22.856], [7.546, 9.008, 15.412], [0.898, 0.759, 17.178], [8.267, 2.47, 21.335], [10.102, 7.745, 18.78], [3.014, 2.472, 21.322], [5.847, 2.473, 18.939], [8.516, 2.486, 19.161], [9.677, 7.717, 20.854], [0.905, 4.217, 17.033], [2.079, 5.968, 17.566], [7.336, 9.545, 17.527], [4.424, 7.718, 20.844], [3.246, 0.719, 13.222], [8.632, 0.766, 17.208], [8.843, 7.907, 17.207], [2.676, 6.597, 12.628], [9.805, 9.891, 13.39], [3.292, 5.941, 19.175], [4.437, 3.796, 14.839], [8.322, 0.858, 13.949], [5.614, 7.866, 14.741], [10.318, 3.216, 14.615], [4.399, 10.456, 10.823]]}, "structure_after_r2SCAN": {"cell_angstrom": [10.5, 10.5, 28.0], "elements": "O O O O Si Si O Si Si Si Si O O Si O O O O Si O O O Si O O O Si Si O Si Si Si Si O O O O Si O O O Si O Si O O O O Si O O O O O O Si Si O Si O O O O O Si O O O O Si O O Hf O O O O O O O O O O O O O O Hf O Hf O Hf O O Hf O O O O O Hf Hf O Hf O O O O O Hf O Hf Hf Hf O Hf O Hf O Hf O O O O O O Hf Hf Hf O Hf O O O Hf Hf Hf O O O O Hf Hf O O O O O Ce O Ac O Ce Ac O", "tags": "11100110101111110100100100100100010101110111101110000011010011101010010111211112112221122211221212112121222222211222121212121112221211212112111211111111111", "positions_angstrom": [[2.14, 4.205, 13.75], [9.748, 8.189, 11.893], [0.514, 6.502, 10.228], [1.158, 9.436, 7.217], [10.282, 9.322, 8.023], [7.134, 6.055, 12.051], [3.052, 9.486, 15.101], [3.871, 9.848, 6.531], [1.762, 5.225, 12.578], [7.702, 5.45, 6.483], [3.71, 0.282, 9.418], [3.642, 7.24, 10.282], [1.844, 4.471, 11.124], [10.01, 6.669, 11.521], [4.334, 8.541, 12.566], [9.238, 3.287, 12.599], [6.388, 6.367, 6.284], [0.234, 5.783, 12.704], [8.786, 3.986, 8.876], [4.925, 8.612, 6.361], [10.322, 4.26, 9.254], [4.45, 1.598, 8.853], [5.206, 7.167, 7.044], [6.937, 2.004, 12.19], [5.641, 7.363, 8.609], [8.546, 9.056, 5.443], [3.126, 7.79, 11.707], [4.771, 2.083, 7.34], [7.656, 3.997, 5.748], [1.123, 5.049, 9.774], [1.164, 9.407, 5.605], [3.706, 4.853, 7.94], [9.131, 0.048, 5.846], [4.74, 5.0, 9.193], [3.899, 6.18, 7.004], [7.969, 3.498, 10.2], [9.299, 10.493, 7.476], [7.86, 3.317, 11.819], [6.112, -0.191, 13.134], [4.999, 5.868, 14.673], [9.624, 7.906, 7.563], [1.108, 10.061, 10.673], [10.433, 7.821, 14.584], [7.105, 1.1, 13.547], [1.956, 8.882, 11.495], [0.422, 7.996, 5.197], [2.231, 0.535, 10.012], [7.022, 7.114, 13.238], [5.005, 6.492, 9.794], [3.931, 3.467, 7.108], [6.352, 2.299, 7.207], [4.395, 0.877, 6.296], [0.125, 0.099, 5.14], [2.744, 9.601, 5.347], [9.153, 3.514, 16.735], [2.706, 0.422, 14.433], [9.46, 7.758, 5.927], [0.186, 0.326, 11.709], [7.792, 2.586, 6.554], [8.871, 6.288, 5.707], [5.964, 6.438, 11.035], [6.863, 4.494, 12.473], [8.548, 6.023, 11.257], [8.246, 1.367, 5.564], [4.705, 10.13, 12.305], [8.867, 2.793, 7.765], [3.054, 1.825, 15.222], [2.251, 5.004, 8.638], [7.91, 5.144, 8.088], [9.107, 7.342, 15.311], [3.472, 9.816, 8.119], [0.148, 9.398, 9.561], [2.601, 1.993, 17.287], [1.11, 5.464, 18.711], [2.114, 9.019, 22.576], [1.126, 0.608, 14.144], [6.593, 3.788, 16.788], [6.604, 0.155, 16.903], [6.341, 5.492, 18.661], [7.356, 5.52, 22.579], [6.39, 8.958, 18.729], [1.082, 2.062, 18.709], [2.428, 7.268, 20.759], [10.171, 9.024, 22.526], [10.168, 5.528, 22.534], [1.521, 7.229, 16.955], [3.873, 0.305, 17.187], [6.209, 0.271, 22.148], [4.958, 3.778, 20.566], [8.8, 5.524, 21.057], [6.684, 7.224, 16.88], [5.25, 7.258, 18.448], [4.958, 0.271, 20.561], [7.684, 3.773, 20.763], [7.81, 5.376, 17.136], [7.683, 0.272, 20.763], [4.02, 7.337, 16.827], [4.914, 5.531, 22.524], [9.066, 5.434, 18.757], [3.912, 3.847, 16.847], [6.212, 3.772, 22.151], [5.282, 0.213, 18.507], [7.682, 7.273, 20.766], [5.229, 3.784, 18.436], [2.432, 0.271, 20.759], [10.211, 0.272, 20.573], [10.17, 2.022, 22.528], [7.357, 9.023, 22.579], [2.429, 3.775, 20.753], [3.546, 9.02, 21.043], [4.915, 9.023, 22.516], [10.476, 0.301, 18.432], [2.631, 9.067, 17.148], [0.966, 0.27, 22.154], [10.21, 3.775, 20.574], [6.208, 7.272, 22.152], [1.133, 9.05, 18.65], [0.966, 3.771, 22.155], [8.527, 5.838, 15.243], [0.964, 7.269, 22.157], [3.838, 8.939, 18.889], [2.113, 5.517, 22.577], [9.111, 9.043, 18.92], [2.113, 2.024, 22.57], [6.625, 1.937, 14.855], [3.826, 2.157, 18.922], [7.695, 1.938, 17.086], [3.549, 5.522, 21.046], [8.798, 9.022, 21.055], [4.916, 2.023, 22.515], [10.416, 3.712, 18.395], [7.357, 2.022, 22.575], [8.02, 8.593, 15.184], [1.391, 0.331, 16.932], [8.801, 2.022, 21.054], [10.624, 7.307, 18.503], [3.548, 2.024, 21.041], [6.341, 2.027, 18.588], [9.011, 2.041, 18.857], [10.211, 7.269, 20.573], [1.364, 3.79, 16.805], [2.54, 5.512, 17.29], [7.863, 9.102, 17.281], [4.958, 7.271, 20.563], [3.621, 0.589, 13.044], [9.107, 0.309, 16.926], [9.303, 7.435, 16.977], [2.739, 6.533, 12.627], [10.058, 9.637, 13.404], [3.798, 5.543, 18.869], [4.754, 3.524, 14.443], [8.63, 0.713, 13.847], [5.641, 7.682, 14.765], [10.566, 2.925, 14.432], [4.648, 10.295, 10.689]]}, "run_times": ["melt and quench of 2 cells with the learned potential PET-MAD, 64 runs (155 atoms): 1,849 to 4,348 s each on 4 vCPUs (AMD EPYC, Intel Xeon).", "r²SCAN relaxation, 128 runs (155 atoms): 403 to 8,822 s each on 16 vCPUs (AMD EPYC, Intel Xeon).", "HSE06 single point, 4 runs (155 atoms): 722 to 1,228 s each on 16 vCPUs (AMD EPYC, Intel Xeon)."]}